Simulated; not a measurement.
{"formula": "Cu3As0.125Sb0.875Se4", "space_group": "I-42m", "property": "random alloy", "of": {"alloy": "Cu3As1-xSbxSe4", "x": 0.875}, "method": {"name": "r²SCAN on a special quasirandom cell of 128 atoms, at 0 K and without the entropy of mixing", "program": "The DFT code, and icet 4.0 for the arrangement", "known_error": "We have no test on such alloys, and in our tests on eight alloys of two metals, the mixing energy missed the measured or fitted one by 17 meV per atom on average, and by 48 in Cu–Au."}, "notes": ["In our tests two codes' mixing energies differed by up to 1.3 meV per atom, which here would be 0.10 eV in the interaction parameter.", "Neither end member was found to have moments, and the cell was calculated without spin.", "The cell holds only 2 As atoms, so it is a rough stand-in for a random alloy.", "The distances are means over each shared site's 4 nearest atoms."], "structure": {"cell": {"a": 5.651, "c": 11.26}, "sites": [["Cu", "2a", 0, 0, 0], ["Cu", "4d", 0, 0.5, 0.25], [{"As": 0.125, "Sb": 0.875}, "2b", 0, 0, 0.5], ["Se", "8i", 0.2355, 0.2355, 0.1331]], "relaxed_in": "r²SCAN", "starting_structure": "one between the relaxed Cu3AsSe4 and Cu3SbSe4, both begun in the structure of Cu3AsSe4, which is a calculated one from the Materials Project"}, "values": {"mixing_energy_meV_per_atom": 0.6, "interaction_parameter_eV_per_shared_site": 0.047, "formation_energy_eV_per_atom": -0.228, "density_g_per_cm3": 5.75, "volume_Å3_per_atom": 22.48, "volume_above_vegards_law_percent": 0.0, "mean_nearest_neighbour_distances_Å": {"As–Se": 2.48, "Sb–Se": 2.61}}, "ground_state": {"method": "r²SCAN", "program": "dft", "energy_above_hull_meV_per_atom": 1}, "notes_on_the_results": {"notes": ["The mixing energy takes the end members on the cell's own k-points, and would be 0.7 meV per atom with them on their usual meshes. In our tests on small cells of metals, the k-points left errors of up to 4 meV per atom in the mixing energy.", "The structure is the supercell's average, in Cu3AsSe4's symmetry, and the atoms lie up to 0.11 Å from its sites. A learned potential took the relaxation's first steps, and DFT finished it.", "The formation energy is relative to fcc Cu, rhombohedral Sb, black As (not its usual form) and trigonal Se."]}, "run_times": {"this_property": ["r²SCAN single point, 5 runs (8 atoms): from 17 s to 47 s (both of those: 200 k-points, spin-polarised, light settings) on 4 vCPUs, summing to 2.1 min.", "r²SCAN relaxation (8 atoms, 245 k-points, 3 steps): 28 s on 4 vCPUs (Intel Xeon Platinum 8488C).", "r²SCAN single point with band energies, 4 runs (8 atoms, 245 k-points): from 11 s (bands at 12 k-points) to 47 s (bands at 392 k-points) on 4 vCPUs, summing to 99 s.", "The learned potential PET-MAD, first guess at the structure, which DFT may not use (8 atoms): 13 s on 4 vCPUs (AMD EPYC).", "r²SCAN single point, 5 runs (8 atoms): from 9 s (200 k-points, light settings) to 22 s (600 k-points) on 4 vCPUs (AMD EPYC), summing to 75 s.", "r²SCAN single point, 3 runs: from 43 s (8 atoms, 960 k-points) to 15 min (128 atoms, 60 k-points) on 16 vCPUs (AMD EPYC), summing to 17 min.", "r²SCAN relaxation (8 atoms, 200 k-points, 3 steps): 15 s on 4 vCPUs (AMD EPYC).", "r²SCAN relaxation (128 atoms, 3×3×3 k-mesh, 4 steps): 11 min on 16 vCPUs (AMD EPYC).", "r²SCAN single point with band energies, 3 runs (8 atoms, 245 k-points): from 11 s (bands at 8 k-points) to 27 s (bands at 114 k-points) on 4 vCPUs (AMD EPYC), summing to 50 s.", "r²SCAN single point with band energies (8 atoms, 245 k-points, bands at 392 k-points): 23 s on 16 vCPUs (AMD EPYC).", "The learned potential PET-MAD, relaxations of the shaken end members, with the choice of their supercell, 2 runs: 78 s (96 atoms) and 79 s (128 atoms) on 4 vCPUs (AMD EPYC).", "HSE06 single point with band energies, 2 runs (8 atoms, bands at 2 k-points): 28 s (75 k-points) and 40 s (5×5×5 k-mesh) on 16 vCPUs (AMD EPYC).", "icet and the learned potential PET-MAD, search for a special quasirandom structure, and its relaxation to start DFT from (128 atoms): 54 s on 4 vCPUs (AMD EPYC).", "Together these used 8.5 vCPU-hours.", "Its runs, timed or not, include those on its pure end members."]}}